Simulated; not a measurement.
{"formula": "SrMg2", "space_group": "P6_3/mmc", "property": "phonon-limited electrical resistivity", "method": {"name": "Harmonic phonons and their coupling to the electrons by linear response in r²SCAN, without spin–orbit coupling, and then the Boltzmann equation, whose result our own script scales to the converged plasma energy", "program": "dft", "known_error": "In our tests it gave 0.35 to 1.6 times the measured resistivities of 37 compounds, and typically 0.85 times."}, "notes": ["Sr and Mg are ordered here on sites with like surroundings, over which a real sample may mix them at random. The resistivity is the ordered model's. Scattering by disorder is left out, and can far outweigh the phonons', so the disordered alloy's may be many times higher.", "The mesh of phonons stands for a supercell 13 Å wide. The electrons' smearing of 0.4 eV, with which the phonons were calculated, can hide a weak charge-density wave. For the sums over the Fermi surface, the phonons and their coupling were interpolated onto a much denser mesh.", "The resistivity that is given without an axis is the inverse of the conductivity's mean over directions, the mean free path is a mean too, and the plasma energy a root mean square.", "In our tests on 20 superconductors, λ in r²SCAN was typically 1.5 times the value inferred from experiment."], "caution": "Some of these results are doubtful; see the notes after them.", "structure": {"cell": {"a": 6.463, "c": 10.423}, "sites": [["Sr", "4f", "1/3", "2/3", 0.0604], ["Mg", "2a", 0, 0, 0], ["Mg", "6h", 0.8341, 0.6682, 0.25]], "relaxed_in": "r²SCAN", "starting_structure": "a calculated one from the Materials Project"}, "values": {"resistivity_300K_microohm_cm": 23, "resistivity_by_axis_300K_microohm_cm": {"a": 22, "c": 25}, "resistivity_rise_300K_percent_per_K": 0.36, "resistivity_77K_microohm_cm": 3.7, "resistivity_of_8nm_wire_along_best_of_three_axes_300K_microohm_cm": null, "current_weighted_mean_free_path_300K_nm": 10, "drude_lifetime_300K_fs": 17, "electronic_thermal_conductivity_by_wiedemann_franz_300K_W_per_m_K": 32, "plasma_energy_eV": 3.6, "plasma_energy_by_axis_eV": {"a": 3.7, "c": 3.4}, "root_mean_square_fermi_speed_1e6_m_per_s": 0.5, "states_of_both_spins_at_fermi_level_per_eV_per_atom": 0.61, "electron_phonon_coupling_lambda": 0.24, "transport_electron_phonon_coupling": 0.24, "phonon_energy_below_which_half_of_the_transport_coupling_lies_meV": 18, "phonon_energy_below_which_half_of_the_resistivity_at_77K_lies_meV": 15}, "ground_state": {"method": "r²SCAN", "program": "dft", "energy_above_hull_meV_per_atom": 0, "magnetic_order": "none"}, "notes_on_the_results": {"notes": ["The density of states is averaged over much less than 0.1 eV, and a mean over that range differs from it.", "In μΩ cm, the resistivity is 1207 times the transport coupling, λ_tr, over the square of the plasma energy in eV, times 0.96 for how fully 300 K excites the phonons, and times 1.03 for the rest: the current favours the states that scatter least, and the bands change within kT of the Fermi level. The rise with temperature and the value at 77 K are by Ziman's formula, which at 77 K lay 10 to 80% above the full Boltzmann equation in our tests.", "A square wire 8 nm wide along a, the best of three directions at right angles, would have 41.3 μΩ cm, if its walls scatter every electron diffusely. That isn't converged, so it isn't among the values.", "The mean free path isn't scaled to the converged plasma energy, and its convergence with the mesh for the Fermi surface wasn't checked. With an eighth of the points on the mesh for the Fermi surface, the resistivity comes out 8% higher, and changes by up to 9% along single directions, and the wire's differs by 49%. The density of states on the mesh for the Fermi surface is 3% below the converged one, so λ is probably about as much too low. The figure that is given for the states at the Fermi level is the converged one, and not the mesh's. The phonons' own mesh wasn't refined."]}, "run_times": {"this_property": ["r²SCAN single point, 2 runs (12 atoms): 7 s (48 k-points) and 12 s (320 k-points) on 4 vCPUs (AMD EPYC).", "r²SCAN relaxation, 2 runs (12 atoms, 4 steps): 8 s (144 k-points) and 9 s (320 k-points) on 16 vCPUs (AMD EPYC).", "r²SCAN DFPT electron–phonon coupling with its ground state, Boltzmann resistivity and Eliashberg equations (12 atoms, 6×6×6 k-mesh, 2×2×2 q-mesh, 14×14×14 fine k- and q-mesh): 57 min on 60 vCPUs (Intel Xeon).", "Together these used 57 vCPU-hours."]}}